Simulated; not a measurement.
{"formula": "LiYF4", "space_group": "I4_1/a", "property": "the optical frequencies, with the atoms that move in each", "method": {"name": "lattice dynamics at Γ, starting from the crystal as relaxed in BLYP", "program": "our DFT code", "run_in": "BLYP", "as_run": ["Our DFT code calculated the vibrations at Γ by perturbation theory in BLYP, for the relaxed crystal."], "in_general": "The harmonic frequencies at the zone centre of the primitive cell are calculated in the ground state's own method and magnetic order, for a metal or an insulator. They leave out the longitudinal shift, anharmonicity and the rest of the zone, so they can't show that a crystal is stable. Against 15 or more crystals' measurements, r²SCAN's and HSE06's highest frequency was typically 2 or 3% off, more if soft. Our DFT code gives the force constants, or VASP the forces on displaced atoms, from which our own scripts take them. The scripts impose the crystal's symmetry and the acoustic sum rule, and find the modes."}, "notes": ["Our DFT code calculated the vibrations at Γ by perturbation theory in BLYP, for the relaxed crystal."], "structure": {"origin_choice": 2, "cell": {"a": 5.26, "c": 10.912}, "sites": [["Li", "4a", 0, 0.25, 0.125], ["Y", "4b", 0, 0.25, 0.625], ["F", "16f", 0.1647, 0.0324, 0.7951]], "relaxed_in": "BLYP", "starting_structure": "a measured one from the Crystallography Open Database"}, "values": {"lowest_optical_vibration_at_Γ_in_cm⁻¹": 146, "highest_vibration_at_Γ_without_the_longitudinal_shift_in_cm⁻¹": 423}, "notes_on_the_results": {"notes": ["Optical vibrations at Γ in cm⁻¹, each with the element that has the largest share of its kinetic energy: 146 (×2, 88% F), 148 (100% F), 151 (×2, 63% F), 172 (54% F), 185 (×2, 56% Y), 201 (83% F), 227 (100% F), 227 (48% F), 233 (100% F), 234 (51% Y), 265 (×2, 82% F), 295 (×2, 98% F), 298 (73% F), 304 (×2, 78% F), 319 (68% Li), 335 (100% F), 345 (93% F), 352 (94% F), 352 (×2, 65% F), 396 (×2, 91% Li), 405 (60% Li), 405 (100% F), 419 (×2, 64% Li), 423 (100% F). In a polar crystal these are the transverse frequencies.", "Each element's frequency in cm⁻¹, if one of its atoms moved in every primitive cell, all in step, with the other atoms held, as a root mean square over sites and directions: Li 365, Y 197 and F 281. The root mean square of all the frequencies at Γ, with the three acoustic ones as zero, is 285 cm⁻¹."]}, "run_times": {"this_calculation": ["Our DFT code, BLYP DFPT Γ-point phonons with their ground state (12 atoms, 75 k-points): 36 s on 16 vCPUs (AMD EPYC)."]}}